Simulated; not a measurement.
{"formula": "K3Ca2US6", "space_group": "C2/m", "property": "relaxed structure and formation energy", "method": {"name": "r²SCAN+rVV10", "program": "dft", "known_error": "On compounds of Pa to Cm in our tests, with or without rVV10, it missed over 50 measured formation enthalpies by 0.07 to 0.08 eV per atom and 147 volumes by 2.2% on average. Its competing phases and elements may have used any of our builds. Put on one zero, their energies agreed within 0.13 meV per atom in nine of ten, but about one magnetic run in fifty ended in another state."}, "notes": ["A learned potential took the relaxation's first steps, and DFT finished it. No distortion of lower symmetry was looked for, except any that an order of spins or orbitals brings, so the crystal may be unstable against one.", "The values with spin–orbit coupling rest on a further run, with no atom moved and the spins started along c. All the others leave it out. With Pa to Cm we haven't tested the coupling's effect on the formation energy against measurement, and it can differ much between functionals and between programs.", "The hull is built from a list of measured and predicted phases of these elements, in the same method. Most of those were relaxed by a learned potential and then loosely by DFT, which in a few left the potential's cell as it was.", "In our tests the cohesive energies of Th to Cm missed by up to 1 eV per atom.", "A label such as K1 counts that element's sites, in the structure's order.", "The formation energy is relative to bcc K, fcc Ca, α-U and orthorhombic S₈.", "Our list of phases has no other structure of this formula, so none was compared.", "A partly filled 5f shell has several states in r²SCAN, and a calculation can end in one that is up to 0.1 eV per atom above the lowest, with another gap and another ranking of the magnetic orders.", "The moments on uranium are the spins alone, without the orbital moment, which opposes the spin and is usually as large or larger. The real moments on uranium, and their order, may be quite different, or they may vanish.", "Uranium has no stable isotope, so this crystal is radioactive.", "With spin–orbit coupling a gap in r²SCAN+rVV10 is usually too narrow, so it needn't be nearer the real one than the gap without.", "r²SCAN+rVV10 can choose the wrong magnetic order, or give one to a crystal that really has none."], "caution": "Some of these results are doubtful; see the notes after them.", "values": {"formation_energy_eV_per_atom": -1.95, "energy_above_hull_meV_per_atom": 0, "cohesive_energy_eV_per_atom": 4.59, "band_gap_eV": 1.49, "gap_is_direct": true, "least_direct_gap_eV": 1.49, "density_g_per_cm3": 3.36, "volume_Å3_per_atom": 25.89, "magnetic_order": "ferromagnetic", "kind_of_order_is_decided_in_this_method": false, "net_moment_μB_per_formula_unit": 1.0, "formation_energy_with_spin_orbit_eV_per_atom": -1.958, "band_gap_with_spin_orbit_eV": 1.25, "dimensions_of_bonding": 3, "is_polar": false, "nearest_neighbours_Å": {"U–S": 2.64, "Ca–S": 2.84, "K–S": 3.13}, "neighbours": {"K1": "6 S (4 at 3.13 and 2 at 3.29 Å) [KS₆ octahedron, angles 75 to 105°]", "K2": "6 S (2 at 3.13, 2 at 3.16 and 2 at 3.24 Å) [KS₆ octahedron, angles 74 to 102°]", "Ca": "6 S at 2.84 Å [CaS₆ octahedron, angles 81 to 96°]", "U": "6 S (2 at 2.64 and 4 at 2.65 Å) [US₆ octahedron]", "S1": "1 U at 2.64 Å, 2 Ca at 2.84 Å and 3 K (2 at 3.16 and 1 at 3.29 Å)", "S2": "1 U at 2.65 Å, 2 Ca at 2.84 Å and 3 K (2 at 3.13 and 1 at 3.24 Å)"}, "shortest_distances_of_other_pairs_Å": {"K–K": 4.0}, "lowest_mixture_of_other_formulas": [{"formula": "K3US4", "space_group": "P2/c", "share_of_atoms": 0.667, "formation_energy_eV_per_atom": -1.636, "structure_is_from": "Alexandria"}, {"formula": "CaS", "space_group": "Fm-3m", "share_of_atoms": 0.333, "formation_energy_eV_per_atom": -2.485, "structure_is_from": "the Materials Project"}], "energy_above_that_mixture_meV_per_atom": -31}, "structure": {"cell": {"a": 7.046, "b": 12.196, "c": 7.603, "beta": 107.99}, "sites": [["K", "2a", 0, 0, 0], ["K", "4g", 0, 0.3278, 0], ["Ca", "4h", 0, 0.1662, 0.5], ["U", "2d", 0, 0.5, 0.5], ["S", "4i", 0.2577, 0, 0.7051], ["S", "8j", 0.2241, 0.3439, 0.704]], "relaxed_in": "r²SCAN+rVV10", "before_relaxation": {"source": "a calculated one from the Alexandria database", "space_group": "C2/m", "cell": {"a": 7.111, "b": 12.312, "c": 7.703, "beta": 107.97}, "sites": [["K", "2a", 0, 0, 0], ["K", "4g", 0, 0.3291, 0], ["Ca", "4h", 0, 0.1664, 0.5], ["U", "2d", 0, 0.5, 0.5], ["S", "4i", 0.2579, 0, 0.7016], ["S", "8j", 0.2225, 0.3447, 0.7017]]}}, "notes_on_the_results": {"notes": ["Another state ties with parallel spins, which are shown by convention.", "Through its 6 S, Ca shares edges with 3 Ca and 3 U. Through its 6 S, U shares edges with 6 Ca. That count leaves out K.", "The relaxed crystal is itself among the listed phases, one from Alexandria.", "The magnetic order is undecided, since the lowest states are too close to rank with confidence. The spins lie 7.0 Å or more apart and hardly couple, so they would be paramagnetic at all but the lowest temperatures.", "The band gap is direct, at the zone-boundary point k = (0.5, 0.5, 0). Both edges of the gap belong to the majority spin. The valence bands are as high at Γ, to within 0.01 eV. r²SCAN puts the filled 5f levels of uranium too high and the empty ones too low, so the real gap may be much wider than r²SCAN's. Here k is in the reciprocal axes of the conventional cell."]}, "run_times": {"relaxation_and_ground_state": ["The learned potential PET-OMat, first guess at the structure, which DFT may not use (12 atoms): 7 s on 4 vCPUs (AMD EPYC).", "r²SCAN+rVV10 single point, 7 runs (12 atoms): from 6 s (3×3×3 k-mesh, light settings) to 20 s (32 k-points, spin-polarised) on 4 vCPUs, summing to 78 s.", "r²SCAN+rVV10 single point, 8 runs (spin-polarised): from 6 s (24 atoms, 12 k-points, light settings) to 32 s (24 atoms, 90 k-points) on 16 vCPUs, summing to 2.2 min.", "r²SCAN+rVV10 relaxation (12 atoms, 32 k-points, spin-polarised, 6 steps): 58 s on 16 vCPUs (Intel Xeon).", "r²SCAN+rVV10 single point with band energies, 4 runs (12 atoms, spin-polarised): from 6 s (3×3×3 k-mesh, bands at 13 k-points) to 25 s (180 k-points, bands at 34 k-points) on 16 vCPUs, summing to 73 s.", "r²SCAN+rVV10+SOC single point with band energies, 2 runs (12 atoms, 3×3×3 k-mesh): 21 s (bands at 13 k-points) and 23 s (with a search for the band edges over many further k-points) on 16 vCPUs (Intel Xeon).", "Together these used 88 vCPU-minutes."]}}